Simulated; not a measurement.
{"series": "A free film of a compound in the phase tetragonal (P4₂/nmc) with (112) faces, 8 layers of cations thick, at its crystal's own lattice, with 1 × (3 O replaced by 2 N) on each face of the cell", "what_changes": "the compound", "about": "These values are gathered from the members' own records, and the series may have further members that aren't given here. A pair of members is compared in the methods that have both. The methods disagree on it if two put it in opposite orders, each by more than any stated margin, and it's otherwise too close to tell if one is within that margin. Signs are counted likewise. A percentage is null where the mean size is within the margin. Agreement between methods doesn't show that they're right.", "quantities": [{"quantity": "the mean surface energy of its two faces, against free NH3 and H2O at 0 K, in J/m²", "methods_and_checks": ["Single points, in VASP unless another code is named, on r²SCAN+rVV10 structures that the learned potential PET-MAD searched, at 0 K with static nuclei. One-shot HSE06 is HSE06's energy and levels on r²SCAN+rVV10's orbitals, without self-consistency. It hasn't been checked against measurements. A search with twice the effort, from another seed, found a lower form, by over 0.02 J/m², in 3 of 34 films with an ending or moved ions that keep their phase. The largest gain was 0.09 J/m², or 8% of their mean surface energy. The records give the forms so found, but a film with no such start may have missed as much."], "members": [{"member": "HfO2", "note": "A film that we count as having left this phase is 0.19 J/m² lower in r²SCAN+rVV10. Any faces with which it leaves its phase are passed over, so its faces needn't be those that it has at other thicknesses. The bare film that its change counts from is only metastable, 0.30 J/m² over one that has left the phase, in r²SCAN+rVV10.", "r²SCAN+rVV10": 3.997, "r²SCAN": 3.692, "PBEsol": 3.376, "LDA": 3.785, "one-shot HSE06": 3.348, "HSE06": 3.343}, {"member": "ZrO2", "note": "A film that we count as having left this phase is 0.08 J/m² lower in r²SCAN+rVV10. The bare film that its change counts from is only metastable, 0.11 J/m² over one that has left the phase, in r²SCAN+rVV10.", "r²SCAN+rVV10": 3.84, "r²SCAN": 3.554, "PBEsol": 3.245, "LDA": 3.67, "one-shot HSE06": 3.246, "HSE06": 3.252}, {"member": "Hf0.5Zr0.5O2", "note": "A film that we count as having left this phase is 0.15 J/m² lower in r²SCAN+rVV10. Any faces with which it leaves its phase are passed over, so its faces needn't be those that it has at other thicknesses.", "r²SCAN+rVV10": 3.918, "r²SCAN": 3.625, "PBEsol": 3.319, "LDA": 3.729, "one-shot HSE06": 3.309, "HSE06": 3.309}], "agreement": {"margin": 0.02, "all methods": {"on_each_member's_sign": {"agree": 3, "disagree": 0}, "on_each_pair's_order": {"agree": 3, "disagree": 0}}, "r²SCAN against r²SCAN+rVV10": {"on_each_member's_sign": {"agree": 3, "disagree": 0}, "on_each_pair's_order": {"agree": 3, "disagree": 0}, "mean_difference": -0.295, "mean_absolute_difference_as_percent_of_the_mean_size": 7.5, "mean_absolute_difference_in_changes_between_members_as_percent_of_their_mean_size": 12.1}, "PBEsol against r²SCAN+rVV10": {"on_each_member's_sign": {"agree": 3, "disagree": 0}, "on_each_pair's_order": {"agree": 3, "disagree": 0}, "mean_difference": -0.605, "mean_absolute_difference_as_percent_of_the_mean_size": 15.4, "mean_absolute_difference_in_changes_between_members_as_percent_of_their_mean_size": 16.6}, "LDA against r²SCAN+rVV10": {"on_each_member's_sign": {"agree": 3, "disagree": 0}, "on_each_pair's_order": {"agree": 3, "disagree": 0}, "mean_difference": -0.19, "mean_absolute_difference_as_percent_of_the_mean_size": 4.9, "mean_absolute_difference_in_changes_between_members_as_percent_of_their_mean_size": 26.8}, "one-shot HSE06 against r²SCAN+rVV10": {"on_each_member's_sign": {"agree": 3, "disagree": 0}, "on_each_pair's_order": {"agree": 3, "disagree": 0}, "mean_difference": -0.617, "mean_absolute_difference_as_percent_of_the_mean_size": 15.8, "mean_absolute_difference_in_changes_between_members_as_percent_of_their_mean_size": 35.0}, "HSE06 against r²SCAN+rVV10": {"on_each_member's_sign": {"agree": 3, "disagree": 0}, "on_each_pair's_order": {"agree": 3, "disagree": 0}, "mean_difference": -0.617, "mean_absolute_difference_as_percent_of_the_mean_size": 15.7, "mean_absolute_difference_in_changes_between_members_as_percent_of_their_mean_size": 42.0}}}, {"quantity": "the film's energy over the compound's usual crystal, against free NH3 and H2O at 0 K, in meV per cation", "methods_and_checks": ["Single points, in VASP unless another code is named, on r²SCAN+rVV10 structures that the learned potential PET-MAD searched, at 0 K with static nuclei. One-shot HSE06 is HSE06's energy and levels on r²SCAN+rVV10's orbitals, without self-consistency. It hasn't been checked against measurements. A search with twice the effort, from another seed, found a lower form, by over 0.02 J/m², in 3 of 34 films with an ending or moved ions that keep their phase. The largest gain was 0.09 J/m², or 8% of their mean surface energy. The records give the forms so found, but a film with no such start may have missed as much."], "members": [{"member": "HfO2", "note": "A film that we count as having left this phase is 0.19 J/m² lower in r²SCAN+rVV10. Any faces with which it leaves its phase are passed over, so its faces needn't be those that it has at other thicknesses. The bare film that its change counts from is only metastable, 0.30 J/m² over one that has left the phase, in r²SCAN+rVV10.", "r²SCAN+rVV10": 1261.9, "r²SCAN": 1194.9, "PBEsol": 1092.6, "LDA": 1188.4, "one-shot HSE06": 1105.3, "HSE06": 1103.2}, {"member": "ZrO2", "note": "A film that we count as having left this phase is 0.08 J/m² lower in r²SCAN+rVV10. The bare film that its change counts from is only metastable, 0.11 J/m² over one that has left the phase, in r²SCAN+rVV10.", "r²SCAN+rVV10": 1168.8, "r²SCAN": 1105.2, "PBEsol": 1015.1, "LDA": 1113.7, "one-shot HSE06": 1033.2, "HSE06": 1033.6}, {"member": "Hf0.5Zr0.5O2", "note": "A film that we count as having left this phase is 0.15 J/m² lower in r²SCAN+rVV10. Any faces with which it leaves its phase are passed over, so its faces needn't be those that it has at other thicknesses.", "r²SCAN+rVV10": 1215.7, "r²SCAN": 1151.3, "PBEsol": 1056.3, "LDA": 1151.6, "one-shot HSE06": 1072.6, "HSE06": 1071.6}], "agreement": {"margin": 3.0, "all methods": {"on_each_member's_sign": {"agree": 3, "disagree": 0}, "on_each_pair's_order": {"agree": 3, "disagree": 0}}, "r²SCAN against r²SCAN+rVV10": {"on_each_member's_sign": {"agree": 3, "disagree": 0}, "on_each_pair's_order": {"agree": 3, "disagree": 0}, "mean_difference": -65.0, "mean_absolute_difference_as_percent_of_the_mean_size": 5.3, "mean_absolute_difference_in_changes_between_members_as_percent_of_their_mean_size": 3.7}, "PBEsol against r²SCAN+rVV10": {"on_each_member's_sign": {"agree": 3, "disagree": 0}, "on_each_pair's_order": {"agree": 3, "disagree": 0}, "mean_difference": -161.0, "mean_absolute_difference_as_percent_of_the_mean_size": 13.2, "mean_absolute_difference_in_changes_between_members_as_percent_of_their_mean_size": 16.8}, "LDA against r²SCAN+rVV10": {"on_each_member's_sign": {"agree": 3, "disagree": 0}, "on_each_pair's_order": {"agree": 3, "disagree": 0}, "mean_difference": -64.2, "mean_absolute_difference_as_percent_of_the_mean_size": 5.3, "mean_absolute_difference_in_changes_between_members_as_percent_of_their_mean_size": 19.8}, "one-shot HSE06 against r²SCAN+rVV10": {"on_each_member's_sign": {"agree": 3, "disagree": 0}, "on_each_pair's_order": {"agree": 3, "disagree": 0}, "mean_difference": -145.0, "mean_absolute_difference_as_percent_of_the_mean_size": 11.9, "mean_absolute_difference_in_changes_between_members_as_percent_of_their_mean_size": 22.6}, "HSE06 against r²SCAN+rVV10": {"on_each_member's_sign": {"agree": 3, "disagree": 0}, "on_each_pair's_order": {"agree": 3, "disagree": 0}, "mean_difference": -146.0, "mean_absolute_difference_as_percent_of_the_mean_size": 12.0, "mean_absolute_difference_in_changes_between_members_as_percent_of_their_mean_size": 25.2}}}, {"quantity": "the film's gap, in eV", "methods_and_checks": ["Single points, in VASP unless another code is named, on r²SCAN+rVV10 structures that the learned potential PET-MAD searched, at 0 K with static nuclei. One-shot HSE06 is HSE06's energy and levels on r²SCAN+rVV10's orbitals, without self-consistency. The crystals' ionisation energies in HSE06, one-shot or self-consistent, against 9 from photoemission on oxides and GaN: 7% off on average (our mark is 10%), and 3 are too large in size; the changes between them are 71% off (mark 50%), and 24 of 27 go the right way. This missed our marks. A search with twice the effort, from another seed, found a lower form, by over 0.02 J/m², in 3 of 34 films with an ending or moved ions that keep their phase. The largest gain was 0.09 J/m², or 8% of their mean surface energy. The records give the forms so found, but a film with no such start may have missed as much. One-shot gaps are wider than self-consistent ones by 10% in TiO2, 32% in CeO2, and within 5% of them in our other compounds that had both."], "members": [{"member": "HfO2", "note": "A film that we count as having left this phase is 0.19 J/m² lower in r²SCAN+rVV10. Any faces with which it leaves its phase are passed over, so its faces needn't be those that it has at other thicknesses. The bare film that its change counts from is only metastable, 0.30 J/m² over one that has left the phase, in r²SCAN+rVV10.", "r²SCAN+rVV10": 3.94, "one-shot HSE06": 4.71, "HSE06": 4.62}, {"member": "ZrO2", "note": "A film that we count as having left this phase is 0.08 J/m² lower in r²SCAN+rVV10. The bare film that its change counts from is only metastable, 0.11 J/m² over one that has left the phase, in r²SCAN+rVV10.", "r²SCAN+rVV10": 3.66, "one-shot HSE06": 4.59, "HSE06": 4.52}, {"member": "Hf0.5Zr0.5O2", "note": "A film that we count as having left this phase is 0.15 J/m² lower in r²SCAN+rVV10. Any faces with which it leaves its phase are passed over, so its faces needn't be those that it has at other thicknesses.", "r²SCAN+rVV10": 3.72, "one-shot HSE06": 4.65, "HSE06": 4.54}], "agreement": {"margin": 0.05, "all methods": {"on_each_member's_sign": {"agree": 3, "disagree": 0}, "on_each_pair's_order": {"agree": 2, "disagree": 0, "too_close_to_tell": 1}}, "one-shot HSE06 against r²SCAN+rVV10": {"on_each_member's_sign": {"agree": 3, "disagree": 0}, "on_each_pair's_order": {"agree": 3, "disagree": 0}, "mean_difference": 0.877, "mean_absolute_difference_as_percent_of_the_mean_size": 23.2, "mean_absolute_difference_in_changes_between_members_as_percent_of_their_mean_size": 57.1}, "HSE06 against r²SCAN+rVV10": {"on_each_member's_sign": {"agree": 3, "disagree": 0}, "on_each_pair's_order": {"agree": 2, "disagree": 0, "too_close_to_tell": 1}, "mean_difference": 0.787, "mean_absolute_difference_as_percent_of_the_mean_size": 20.8, "mean_absolute_difference_in_changes_between_members_as_percent_of_their_mean_size": 64.3}}}, {"quantity": "the crystal's ionisation energy through the film's faces, as their mean, in eV", "methods_and_checks": ["Single points, in VASP unless another code is named, on r²SCAN+rVV10 structures that the learned potential PET-MAD searched, at 0 K with static nuclei. One-shot HSE06 is HSE06's energy and levels on r²SCAN+rVV10's orbitals, without self-consistency. The crystals' ionisation energies in HSE06, one-shot or self-consistent, against 9 from photoemission on oxides and GaN: 7% off on average (our mark is 10%), and 3 are too large in size; the changes between them are 71% off (mark 50%), and 24 of 27 go the right way. This missed our marks. A search with twice the effort, from another seed, found a lower form, by over 0.02 J/m², in 3 of 34 films with an ending or moved ions that keep their phase. The largest gain was 0.09 J/m², or 8% of their mean surface energy. The records give the forms so found, but a film with no such start may have missed as much. One-shot gaps are wider than self-consistent ones by 10% in TiO2, 32% in CeO2, and within 5% of them in our other compounds that had both."], "members": [{"member": "HfO2", "note": "A film that we count as having left this phase is 0.19 J/m² lower in r²SCAN+rVV10. Any faces with which it leaves its phase are passed over, so its faces needn't be those that it has at other thicknesses. The bare film that its change counts from is only metastable, 0.30 J/m² over one that has left the phase, in r²SCAN+rVV10.", "r²SCAN+rVV10": 6.32, "one-shot HSE06": 7.03, "HSE06": 6.93}, {"member": "ZrO2", "note": "A film that we count as having left this phase is 0.08 J/m² lower in r²SCAN+rVV10. The bare film that its change counts from is only metastable, 0.11 J/m² over one that has left the phase, in r²SCAN+rVV10.", "r²SCAN+rVV10": 6.03, "one-shot HSE06": 6.76, "HSE06": 6.63}, {"member": "Hf0.5Zr0.5O2", "note": "A film that we count as having left this phase is 0.15 J/m² lower in r²SCAN+rVV10. Any faces with which it leaves its phase are passed over, so its faces needn't be those that it has at other thicknesses.", "r²SCAN+rVV10": 6.26, "one-shot HSE06": 6.97, "HSE06": 6.85}], "agreement": {"margin": 0.05, "all methods": {"on_each_member's_sign": {"agree": 3, "disagree": 0}, "on_each_pair's_order": {"agree": 3, "disagree": 0}}, "one-shot HSE06 against r²SCAN+rVV10": {"on_each_member's_sign": {"agree": 3, "disagree": 0}, "on_each_pair's_order": {"agree": 3, "disagree": 0}, "mean_difference": 0.717, "mean_absolute_difference_as_percent_of_the_mean_size": 11.6, "mean_absolute_difference_in_changes_between_members_as_percent_of_their_mean_size": 6.9}, "HSE06 against r²SCAN+rVV10": {"on_each_member's_sign": {"agree": 3, "disagree": 0}, "on_each_pair's_order": {"agree": 3, "disagree": 0}, "mean_difference": 0.6, "mean_absolute_difference_as_percent_of_the_mean_size": 9.7, "mean_absolute_difference_in_changes_between_members_as_percent_of_their_mean_size": 6.9}}}, {"quantity": "the energy of the change from the bare film, against free NH3 and H2O at 0 K, in eV for each (3 O replaced by 2 N)", "methods_and_checks": ["Single points, in VASP unless another code is named, on r²SCAN+rVV10 structures that the learned potential PET-MAD searched, at 0 K with static nuclei. One-shot HSE06 is HSE06's energy and levels on r²SCAN+rVV10's orbitals, without self-consistency. It hasn't been checked against measurements. A search with twice the effort, from another seed, found a lower form, by over 0.02 J/m², in 3 of 34 films with an ending or moved ions that keep their phase. The largest gain was 0.09 J/m², or 8% of their mean surface energy. The records give the forms so found, but a film with no such start may have missed as much."], "members": [{"member": "HfO2", "note": "A film that we count as having left this phase is 0.19 J/m² lower in r²SCAN+rVV10. Any faces with which it leaves its phase are passed over, so its faces needn't be those that it has at other thicknesses. The bare film that its change counts from is only metastable, 0.30 J/m² over one that has left the phase, in r²SCAN+rVV10.", "r²SCAN+rVV10": 4.335, "r²SCAN": 4.216, "PBEsol": 3.796, "LDA": 4.249, "one-shot HSE06": 3.756, "HSE06": 3.758}, {"member": "ZrO2", "note": "A film that we count as having left this phase is 0.08 J/m² lower in r²SCAN+rVV10. The bare film that its change counts from is only metastable, 0.11 J/m² over one that has left the phase, in r²SCAN+rVV10.", "r²SCAN+rVV10": 4.458, "r²SCAN": 4.381, "PBEsol": 3.879, "LDA": 4.232, "one-shot HSE06": 3.954, "HSE06": 3.964}], "agreement": {"margin": 0.03, "all methods": {"on_each_member's_sign": {"agree": 2, "disagree": 0}, "on_each_pair's_order": {"agree": 0, "disagree": 0, "too_close_to_tell": 1}}, "r²SCAN against r²SCAN+rVV10": {"on_each_member's_sign": {"agree": 2, "disagree": 0}, "on_each_pair's_order": {"agree": 1, "disagree": 0}, "mean_difference": -0.098, "mean_absolute_difference_as_percent_of_the_mean_size": 2.2, "mean_absolute_difference_in_changes_between_members_as_percent_of_their_mean_size": 34.1}, "PBEsol against r²SCAN+rVV10": {"on_each_member's_sign": {"agree": 2, "disagree": 0}, "on_each_pair's_order": {"agree": 1, "disagree": 0}, "mean_difference": -0.559, "mean_absolute_difference_as_percent_of_the_mean_size": 12.7, "mean_absolute_difference_in_changes_between_members_as_percent_of_their_mean_size": 32.5}, "LDA against r²SCAN+rVV10": {"on_each_member's_sign": {"agree": 2, "disagree": 0}, "on_each_pair's_order": {"agree": 0, "disagree": 0, "too_close_to_tell": 1}, "mean_difference": -0.156, "mean_absolute_difference_as_percent_of_the_mean_size": 3.5, "mean_absolute_difference_in_changes_between_members_as_percent_of_their_mean_size": 113.8}, "one-shot HSE06 against r²SCAN+rVV10": {"on_each_member's_sign": {"agree": 2, "disagree": 0}, "on_each_pair's_order": {"agree": 1, "disagree": 0}, "mean_difference": -0.542, "mean_absolute_difference_as_percent_of_the_mean_size": 12.3, "mean_absolute_difference_in_changes_between_members_as_percent_of_their_mean_size": 61.0}, "HSE06 against r²SCAN+rVV10": {"on_each_member's_sign": {"agree": 2, "disagree": 0}, "on_each_pair's_order": {"agree": 1, "disagree": 0}, "mean_difference": -0.536, "mean_absolute_difference_as_percent_of_the_mean_size": 12.2, "mean_absolute_difference_in_changes_between_members_as_percent_of_their_mean_size": 67.5}}}, {"quantity": "the mean surface stress, in N/m", "methods_and_checks": ["Single points, in VASP unless another code is named, on r²SCAN+rVV10 structures that the learned potential PET-MAD searched, at 0 K with static nuclei. One-shot HSE06 is HSE06's energy and levels on r²SCAN+rVV10's orbitals, without self-consistency. It hasn't been checked against measurements. A search with twice the effort, from another seed, found a lower form, by over 0.02 J/m², in 3 of 34 films with an ending or moved ions that keep their phase. The largest gain was 0.09 J/m², or 8% of their mean surface energy. The records give the forms so found, but a film with no such start may have missed as much."], "members": [{"member": "HfO2", "note": "A film that we count as having left this phase is 0.19 J/m² lower in r²SCAN+rVV10. Any faces with which it leaves its phase are passed over, so its faces needn't be those that it has at other thicknesses. The bare film that its change counts from is only metastable, 0.30 J/m² over one that has left the phase, in r²SCAN+rVV10.", "r²SCAN+rVV10": 0.48}, {"member": "ZrO2", "note": "A film that we count as having left this phase is 0.08 J/m² lower in r²SCAN+rVV10. The bare film that its change counts from is only metastable, 0.11 J/m² over one that has left the phase, in r²SCAN+rVV10.", "r²SCAN+rVV10": 0.26}, {"member": "Hf0.5Zr0.5O2", "note": "A film that we count as having left this phase is 0.15 J/m² lower in r²SCAN+rVV10. Any faces with which it leaves its phase are passed over, so its faces needn't be those that it has at other thicknesses.", "r²SCAN+rVV10": 0.49}]}]}